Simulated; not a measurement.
{"formula": "As4S3", "space_group": "Pnma", "property": "relaxed structure and ground state", "method": {"name": "r²SCAN", "program": "VASP 6.6.1", "in_general": "The crystal is relaxed with density functional theory in VASP, a plane-wave PAW code, using r²SCAN, a meta-GGA functional, with spin. DFT starts from a learned potential's guess (PET-MAD or PET-OMat) where that lies near the starting structure, and from the starting structure too where the guess goes far. A few collinear magnetic orders are tried wherever a moment survives, and the relaxation keeps the starting symmetry unless such an order lowers it. All this is at 0 K, for perfectly ordered crystals, without zero-point energy, spin–orbit coupling, a Hubbard U or long-range dispersion forces. VASP gives the energies, forces and stresses, and our own optimiser moves the atoms and the cell, with the stress corrected for the finite cutoff.", "caveats": ["Another known form has the same space group, so a measurement may be of that."]}, "structure": {"cell": {"a": 9.403, "b": 8.267, "c": 10.547}, "sites": [["As", "4c", 0.0109, 0.25, 0.0746], ["As", "4c", 0.1602, 0.25, 0.5543], ["As", "8d", 0.1542, 0.5988, 0.7839], ["S", "4c", 0.3922, 0.25, 0.6069], ["S", "8d", 0.1661, 0.0457, 0.4136]], "relaxed_in": "r²SCAN", "starting_structure": "a measured one from the Crystallography Open Database", "before_relaxation": {"space_group": "Pnma", "cell": {"a": 9.12, "b": 7.99, "c": 10.1}, "sites": [["As", "4c", 0.0188, 0.25, 0.0697], ["As", "4c", 0.1575, 0.25, 0.5587], ["As", "8d", 0.1466, 0.5966, 0.7838], ["S", "4c", 0.3921, 0.25, 0.617], ["S", "8d", 0.1674, 0.0402, 0.4149]]}}, "values": {"volume_Å3_per_atom": 29.28, "density_g_per_cm3": 3.21, "formation_energy_eV_per_atom": -0.141, "cohesive_energy_eV_per_atom": 3.03, "band_gap_eV": 2.36, "least_direct_gap_eV": 2.36, "magnetic_order": "none"}, "measured": ["Measured at an unlisted temperature: a = 9.120 Å, b = 7.990 Å and c = 10.100 Å (Journal of the Chemical Society A: Inorganic, Physical, Theoretical, page 1800, 1970; COD 9012835). The relaxed volume is 11.4% larger. In the measured cell, the relaxed fractional coordinates put every atom within 0.11 Å of its measured place."], "notes_on_the_results": {"notes": ["Relaxed As₄S₃: space group Pnma, 28 atoms in the primitive cell, 29.28 Å³ per atom, 3.21 g/cm³", "Neighbours: As1 has 1 S at 2.22 Å and 2 As at 2.49 Å. As2 has 3 S at 2.25 Å [AsS₃ trigonal pyramid]. As3 has 1 S at 2.22 Å and 2 As at 2.49 and 2.50 Å. S1 has 2 As at 2.22 and 2.25 Å (106° apart). S2 has 2 As at 2.22 and 2.25 Å (106° apart).", "The strongest bonds, judged by their lengths, form separate As₄S₃ groups, and the shortest contact between those is As–S at 3.69 Å.", "DFT ends in this structure both from the starting structure and from a learned potential's guess.", "Formation energy: −0.141 eV per atom, from black As (space group Cmce, not its usual form) and orthorhombic S₈ (space group Fddd).", "Magnetism: no moments survive from a start with parallel spins.", "Band gap (r²SCAN): 2.36 eV, direct, at Γ."]}, "run_times": {"this_calculation": ["VASP, r²SCAN single point (28 atoms, 8 k-points, spin-polarised, light settings): 3.7 min on 16 vCPUs (AMD EPYC).", "VASP, r²SCAN single point (28 atoms, 8 k-points, spin-polarised, light settings): 11 min on 4 vCPUs (Intel Xeon).", "The learned potential PET-OMat, finite-difference Hessian to precondition DFT's relaxation, 3 runs (28 atoms): 11 to 13 s each on 4 vCPUs (AMD EPYC), summing to 36 s.", "VASP, r²SCAN relaxation, 3 runs (28 atoms): from 12 min (4 k-points, 8 steps) to 15 min (8 k-points, 7 steps) on 16 vCPUs (AMD EPYC), summing to 40 min.", "VASP, r²SCAN single point with band energies (28 atoms, 3×3×3 k-mesh, bands at 51 k-points): 20 min on 16 vCPUs (AMD EPYC).", "Together these used 18 vCPU-hours."]}}